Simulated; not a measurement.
{"formula": "Cr2Fe5SiB2", "space_group": "P4/mbm", "property": "relaxed structure and formation energy", "method": {"name": "r²SCAN", "program": "dft", "known_error": "On magnetic metals in our tests, it missed measured formation enthalpies by 0.08 eV per atom and volumes by 2% on average. Its competing phases and elements may have used any of our builds. Put on one zero, their energies agreed within 0.13 meV per atom in nine of ten, but about one magnetic run in fifty ended in another state."}, "notes": ["A learned potential took the relaxation's first steps, and DFT finished it. No distortion of lower symmetry was looked for, except any that an order of spins or orbitals brings, so the crystal may be unstable against one.", "The hull is built from a list of measured and predicted phases of these elements, in the same method. Most of those were relaxed by a learned potential and then loosely by DFT, which in a few left the potential's cell as it was.", "In our tests the cohesive energies of 22 transition metals missed by 0.4 eV per atom on average, and a compound carries its elements' errors in proportion.", "The states at the Fermi level are averaged over about 0.1 eV.", "A label such as Fe1 counts that element's sites, in the structure's order.", "Our list of phases has no other structure of this formula, so none was compared.", "r²SCAN puts the magnetic metals Cr, Fe and Co too low in energy beside many of their compounds, so one that has been made can seem unstable, most of all where that element is among its competing phases. In our tests, the formation energies of CoSb, Co₂P, Zr₂Co, HfCo₂, FeGe, FeSi and Cr₃Si lay about 0.1 to 0.2 eV per atom above measured ones, but those of Pt's alloys with Cr or Fe (CrPt₃, FePt, FePt₃ and Fe₃Pt) lay about as far below.", "r²SCAN can give a metal moments that are too large, or that the real one lacks, and can choose the wrong order."], "structure": {"cell": {"a": 8.485, "c": 2.76}, "sites": [["Cr", "4g", 0.1746, 0.6746, 0], ["Fe", "2c", 0, 0.5, 0.5], ["Fe", "8j", 0.0673, 0.2112, 0.5], ["Si", "2a", 0, 0, 0], ["B", "4g", 0.3768, 0.8768, 0]], "relaxed_in": "r²SCAN", "before_relaxation": {"source": "a calculated one from the Alexandria database", "space_group": "P4/mbm", "cell": {"a": 8.479, "c": 2.696}, "sites": [["Cr", "4g", 0.1769, 0.6769, 0], ["Fe", "2c", 0, 0.5, 0.5], ["Fe", "8j", 0.0665, 0.2117, 0.5], ["Si", "2a", 0, 0, 0], ["B", "4g", 0.3752, 0.8752, 0]]}}, "values": {"formation_energy_eV_per_atom": -0.099, "energy_above_hull_meV_per_atom": 165, "cohesive_energy_eV_per_atom": 4.83, "band_gap_eV": 0.0, "states_at_fermi_level_per_eV_per_atom": 0.41, "unenhanced_sommerfeld_coefficient_mJ_per_K2_per_mol_of_atoms": 0.98, "density_g_per_cm3": 7.24, "volume_Å3_per_atom": 9.94, "magnetic_order": "ferrimagnetic", "kind_of_order_is_decided_in_this_method": true, "net_moment_μB_per_formula_unit": 1.95, "dimensions_of_bonding": 3, "is_polar": false, "nearest_neighbours_Å": {"Fe–B": 2.02, "Fe–Si": 2.33, "Cr–B": 2.43}, "neighbours": {"Cr": "3 B (1 at 2.43 and 2 at 2.56 Å), 10 Fe (2 at 2.51, 4 at 2.61 and 4 at 2.66 Å) and 2 Cr at 2.76 Å", "Fe1": "4 B at 2.02 Å, 4 Cr at 2.51 Å and 6 Fe (4 at 2.52 and 2 at 2.76 Å)", "Fe2": "2 B at 2.03 Å (86° apart), 2 Si at 2.33 Å, 6 Fe (1 at 2.52, 3 at 2.66 and 2 at 2.76 Å) and 4 Cr (2 at 2.61 and 2 at 2.66 Å)", "Si": "8 Fe at 2.33 Å [cube]", "B": "6 Fe (2 at 2.02 and 4 at 2.03 Å) and 3 Cr (1 at 2.43 and 2 at 2.56 Å)"}, "shortest_distances_of_other_pairs_Å": {"Si–Si": 2.76, "Cr–Si": 3.13}, "lowest_mixture_of_other_formulas": [{"formula": "Fe13Si2", "space_group": "C2/m", "share_of_atoms": 0.429, "formation_energy_eV_per_atom": -0.133, "structure_is_by_analogy": true}, {"formula": "CrB", "space_group": "I4_1/amd", "share_of_atoms": 0.4, "formation_energy_eV_per_atom": -0.424, "structure_is_from": "the Materials Project"}, {"formula": "Fe3Si", "space_group": "Pm-3n", "share_of_atoms": 0.171, "formation_energy_eV_per_atom": -0.217, "structure_is_from": "our own calculations"}], "energy_above_that_mixture_meV_per_atom": 165}, "notes_on_the_results": {"notes": ["The formation energy is relative to antiferromagnetic bcc Cr, ferromagnetic bcc Fe, diamond Si and α-rhombohedral B.", "The Fe₃Si in the mixture lies 15 meV per atom below a measured form, which is in space group Fm-3m (COD 9015475)."]}, "run_times": {"relaxation_and_ground_state": ["The learned potential PET-OMat, first guess at the structure, which DFT may not use (20 atoms): 6 s on 4 vCPUs (AMD EPYC).", "r²SCAN single point (20 atoms, 81 k-points, spin-polarised): 9.1 min on 4 vCPUs (Intel Xeon).", "r²SCAN single point (20 atoms, 224 k-points, spin-polarised, light settings): 6.8 min on 16 vCPUs (Intel Xeon).", "r²SCAN relaxation, 6 runs (spin-polarised): from 32 s (20 atoms, 500 k-points, 4 steps) to 3.8 min (40 atoms, 175 k-points, 8 steps) on 16 vCPUs (Intel Xeon), summing to 13 min.", "r²SCAN single point, 2 runs: 12 s (20 atoms, 224 k-points, light settings) and 41 s (40 atoms, 24 k-points, spin-polarised) on 4 vCPUs (Intel Xeon).", "r²SCAN single point, 30 runs (spin-polarised): from 6 s (20 atoms, 224 k-points, light settings) to 6.7 min (40 atoms, 128 k-points, light settings) on 16 vCPUs, summing to 26 min.", "r²SCAN single point with band energies (20 atoms, 500 k-points, bands at 141 k-points, spin-polarised): 73 s on 16 vCPUs (Intel Xeon).", "Together these used 13 vCPU-hours."]}}